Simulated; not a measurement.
{"series": "The midpoint of the slip by 1/3[1 -1 0 0] on (0 0 0 1) in hcp Co(1−x)Ni(x)", "what_changes": "the composition", "about": "These values are gathered from the members' own records, and the series may have further members that aren't given here. A pair of members is compared in the methods that have both. The methods disagree on it if two put it in opposite orders, each by more than any stated margin, and it's otherwise too close to tell if one is within that margin. Signs are counted likewise. A percentage is null where the mean size is within the margin. Agreement between methods doesn't show that they're right.", "quantities": [{"quantity": "the fault's energy, in mJ/m²", "methods_and_checks": ["The energy of slip hasn't been checked against measurements."], "members": [{"member": "x = 0"}, {"member": "x = 0.083"}, {"member": "x = 0.25"}]}]}